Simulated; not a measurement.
{"formula": "VCrIrSi", "space_group": "F-43m", "property": "relaxed structure and formation energy", "method": {"name": "r²SCAN", "program": "dft", "known_error": "On alloys and other crystals with few anions or none in our tests, it missed measured formation enthalpies by 0.05 eV per atom and volumes by 1.5% on average. Its competing phases and elements may have used any of our builds. Put on one zero, their energies agreed within 0.13 meV per atom in nine of ten, but about one magnetic run in fifty ended in another state."}, "notes": ["A learned potential took the relaxation's first steps, and DFT finished it. No distortion of lower symmetry was looked for, except any that an order of spins or orbitals brings, so the crystal may be unstable against one.", "The values with spin–orbit coupling rest on a further run, with no atom moved. All the others leave it out.", "The hull is built from a list of measured and predicted phases of these elements, in the same method. Most of those were relaxed by a learned potential and then loosely by DFT, which in a few left the potential's cell as it was.", "In our tests the cohesive energies of 22 transition metals missed by 0.4 eV per atom on average, and a compound carries its elements' errors in proportion.", "The states at the Fermi level are averaged over about 0.1 eV.", "Our list of phases has no other structure of this formula, so none was compared.", "r²SCAN puts the magnetic metals Cr, Fe and Co too low in energy beside many of their compounds, so one that has been made can seem unstable, most of all where that element is among its competing phases. In our tests, the formation energies of CoSb, Co₂P, Zr₂Co, HfCo₂, FeGe, FeSi and Cr₃Si lay about 0.1 to 0.2 eV per atom above measured ones, but those of Pt's alloys with Cr or Fe (CrPt₃, FePt, FePt₃ and Fe₃Pt) lay about as far below."], "values": {"formation_energy_eV_per_atom": -0.474, "energy_above_hull_meV_per_atom": 126, "cohesive_energy_eV_per_atom": 5.46, "band_gap_eV": 0.0, "states_at_fermi_level_per_eV_per_atom": 0.27, "unenhanced_sommerfeld_coefficient_mJ_per_K2_per_mol_of_atoms": 0.63, "density_g_per_cm3": 10.78, "volume_Å3_per_atom": 12.45, "magnetic_order": "none", "formation_energy_with_spin_orbit_eV_per_atom": -0.472, "band_gap_with_spin_orbit_eV": 0.0, "states_at_fermi_level_with_spin_orbit_per_eV_per_atom": 0.23, "dimensions_of_bonding": 3, "is_polar": false, "nearest_neighbours_Å": {"Cr–Si": 2.53, "V–Cr": 2.53, "V–Ir": 2.53}, "neighbours": {"V": "4 Cr at 2.53 Å, 4 Ir at 2.53 Å and 6 Si at 2.92 Å", "Cr": "4 V at 2.53 Å, 4 Si at 2.53 Å and 6 Ir at 2.92 Å", "Ir": "4 V at 2.53 Å, 4 Si at 2.53 Å and 6 Cr at 2.92 Å", "Si": "4 Cr at 2.53 Å, 4 Ir at 2.53 Å and 6 V at 2.92 Å"}, "lowest_mixture_of_other_formulas": [{"formula": "VIrSi", "space_group": "Pnma", "share_of_atoms": 0.75, "formation_energy_eV_per_atom": -0.799, "structure_is_by_analogy": true}, {"formula": "Cr", "share_of_atoms": 0.25}], "energy_above_that_mixture_meV_per_atom": 126}, "structure": {"cell": {"a": 5.84}, "sites": [["V", "4a", 0, 0, 0], ["Cr", "4c", 0.25, 0.25, 0.25], ["Ir", "4d", 0.75, 0.75, 0.75], ["Si", "4b", 0.5, 0.5, 0.5]], "relaxed_in": "r²SCAN", "before_relaxation": {"source": "a calculated one from the Open Quantum Materials Database", "space_group": "F-43m", "cell": {"a": 5.868}, "sites": [["V", "4a", 0, 0, 0], ["Cr", "4c", 0.25, 0.25, 0.25], ["Ir", "4d", 0.75, 0.75, 0.75], ["Si", "4b", 0.5, 0.5, 0.5]]}}, "notes_on_the_results": {"notes": ["The formation energy is relative to bcc V, antiferromagnetic bcc Cr, fcc Ir and diamond Si.", "No lower state came from starting with parallel or opposed spins.", "It has no gap, as the valence and conduction bands overlap, by at least 0.34 eV.", "With spin–orbit coupling it has no gap, as the valence and conduction bands overlap by at least 0.39 eV. Without it there is none, as they overlap by at least 0.34 eV. The two overlaps come from different k-points, so a change in them needn't all be the coupling's."]}, "run_times": {"relaxation_and_ground_state": ["The learned potential PET-OMat, first guess at the structure, which DFT may not use (4 atoms): 10 s on 4 vCPUs (AMD EPYC).", "r²SCAN single point, 11 runs: from 7 s (4 atoms, 1,024 k-points, spin-polarised, light settings) to 54 s (8 atoms, 512 k-points, spin-polarised, light settings) on 4 vCPUs (AMD EPYC), summing to 3.3 min.", "r²SCAN single point (16 atoms, 256 k-points, spin-polarised, light settings): 18 s on 16 vCPUs (AMD EPYC).", "r²SCAN relaxation, 2 runs (4 atoms, 4 steps): 5 s (9×9×9 k-mesh) and 14 s (16×16×16 k-mesh) on 4 vCPUs (AMD EPYC).", "r²SCAN relaxation, 2 runs (8 atoms, 392 k-points, spin-polarised, 8 steps): 27 to 28 s each on 16 vCPUs (AMD EPYC).", "r²SCAN single point with band energies, 3 runs (4 atoms, 1,024 k-points): from 5 s (bands at 9 k-points) to 12 s (bands at 469 k-points) on 4 vCPUs (AMD EPYC), summing to 24 s.", "r²SCAN single point with density of states (4 atoms, 14×14×14 k-mesh): 10 s on 4 vCPUs (AMD EPYC).", "r²SCAN+SOC single point with density of states (4 atoms, 14×14×14 k-mesh): 8 s on 16 vCPUs (AMD EPYC).", "r²SCAN+SOC single point with band energies (4 atoms, 14×14×14 k-mesh, bands at 10 k-points): 17 s on 4 vCPUs (AMD EPYC).", "Together these used 40 vCPU-minutes."]}}